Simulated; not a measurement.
{"series": "one dangling bond's passivants (at H122, a dangling bond on Si, backed by three Si (a model of the Pb1 centre)) in a stack of Si₄O₅N₂ on Si(001), by the passivant", "what_changes": "the passivant", "about": "These values are gathered from the members' own records, and the series may have further members that aren't given here. A pair of members is compared in the methods that have both. The methods disagree on it if two put it in opposite orders, each by more than any stated margin, and it's otherwise too close to tell if one is within that margin. Signs are counted likewise. A percentage is null where the mean size is within the margin. Agreement between methods doesn't show that they're right.", "quantities": [{"quantity": "the energy that passivation takes up, in eV, with atoms exchanged with their elements and the Fermi level at mid-gap in Si", "methods_and_checks": ["Plane-wave PAW DFT, with waves that fade out about a cutoff of 510 eV and end at 561, the one k-point (¼, ¼, ¼) and 0.01 eV of Gaussian smearing. The meta-GGA r²SCAN and the screened hybrid HSE06 each relaxed all the atoms, at a fixed lattice. The learned potential PET-MAD proposed the forms. Each defect is in its lowest held charge, and a group such as OH is whole unless a note says otherwise. A layer's band edges are calculated apart, in the same functional on a k-mesh, and lined up by the potential at its inner atoms. They are the bulk material's, and lack a thin layer's confinement, though a monolayer's are those of the lone sheet. A crystal's have r²SCAN's shift from spin–orbit coupling, which nothing else has, and a glass's lie in the tails of its bands. Against 10 measured activation energies of H₂'s reaction with dangling bonds and of the H's loss, with zero-point terms, HSE06 was 0.35 eV off on average (16% of their size). That missed our marks, but beat predicting no change between like cases. The others' mean misses were: HISS 0.36 eV (17%), r²SCAN 0.39 eV (18%). At the Si and Ge of a channel, its barriers counted from H₂ in the gas were on average 0.33 eV too low (21%), and its energies to free an H atom 0.48 eV too high (18%). Some of the measured barriers count from H₂ dissolved in the oxide, which could move that first error by 0.1 eV (6%) either way. Those are all in Si, SiGe, SiC or SiO₂, and no other material's, passivant's or step's energy was checked. r²SCAN's anharmonic X–H stretches were on average 2.6% from 12 measured ones, some of them on free surfaces. That failed our check, as it did no better between like cases than predicting no change. Against 10 measured levels of dangling bonds at Si and SiC under SiO₂, HSE06 was 0.58 eV off on average (28% of the gap). That failed our check, as it did no better between like cases than predicting no change. On Si its +1/0 levels were on average 0.31 eV too low (28%), and its 0/−1 levels 0.13 eV too high (12%). On SiC those of a C adatom over a second-layer C, which may not be the measured centre, were 2.01 eV too high (62%). Against 46 measured levels of main-group defects in bulk crystals, placed in the middle of such stacks' channels, HSE06 gave a value for 43, and was 0.13 eV off on average (7% of the gap). That missed our marks, but beat predicting no change between like cases. Against 24 measured levels of transition metals placed likewise, HSE06 was 0.18 eV off on average (13% of the gap). That passed our check. Against 9 measured levels in insulators, which are less surely assigned, HSE06 gave a value for 7, and was 0.54 eV off on average (8% of the insulator's calculated gap), mostly too low. That missed our marks, but beat predicting no change between like cases. Against 36 measured valence offsets at insulators, HSE06 was 0.73 eV off on average (36% of their size), mostly too low. That missed our marks, but beat predicting no change between like cases. HSE06's isotropic hyperfine couplings were a median of 22% from 9 measured ones. That missed our marks, but beat predicting no change between like cases."], "members": [{"member": "Al in place of the Si", "note": "With the passivant: In HSE06's charge +2 and +1 every held start rebonded, so that the defect left the site at which it was made, or spread into the glass. A level to a charge that stayed includes that rearrangement, which needn't be undone when the carrier returns.", "HSE06": -0.14, "HISS": -0.18, "r²SCAN": -0.05}, {"member": "As in place of the Si", "note": "With the passivant: In HSE06's charge +2 every held start rebonded, so that the defect left the site at which it was made, or spread into the glass. A level to a charge that stayed includes that rearrangement, which needn't be undone when the carrier returns.", "HSE06": -1.4, "HISS": -1.49, "r²SCAN": -1.35}, {"member": "B in place of the Si", "HSE06": 0.11, "HISS": 0.18, "r²SCAN": 0.12}, {"member": "Br", "note": "The stack was built round an H atom at this site, so a larger passivant may have less room than one that was there as the insulator grew.", "HSE06": -0.32, "HISS": -0.43, "r²SCAN": -0.45}, {"member": "CH₃", "note": "The stack was built round an H atom at this site, so a larger passivant may have less room than one that was there as the insulator grew.", "HSE06": -0.53, "HISS": -0.71, "r²SCAN": -0.52}, {"member": "Cl", "note": "The stack was built round an H atom at this site, so a larger passivant may have less room than one that was there as the insulator grew.", "HSE06": -1.26, "HISS": -1.4, "r²SCAN": -1.4}, {"member": "F", "note": "The stack was built round an H atom at this site, so a larger passivant may have less room than one that was there as the insulator grew.", "HSE06": -4.53, "HISS": -4.79, "r²SCAN": -4.63}, {"member": "H", "HSE06": -1.06, "HISS": -1.14, "r²SCAN": -1.01}, {"member": "N in place of the Si", "HSE06": -1.54, "HISS": -1.56, "r²SCAN": -1.59}, {"member": "NH₂", "note": "The stack was built round an H atom at this site, so a larger passivant may have less room than one that was there as the insulator grew.", "HSE06": -1.42, "HISS": -1.64, "r²SCAN": -1.46}, {"member": "O", "note": "At mid-gap HSE06 has the charge 0 when bare, and −1 with the passivant. The stack was built round an H atom at this site, so a larger passivant may have less room than one that was there as the insulator grew. In HSE06 the passivant isn't only a cap, as it also bonds to other atoms: in charge +1, 0 and −1, Si172. Such a charge's energies aren't those of one bond. With the passivant: In r²SCAN charge +1 lies 0.90 eV lower, by its relaxation alone, once the defect has moved to a site nearby, which isn't counted here. With the passivant: In r²SCAN charge 0 lies 0.73 eV lower, by its relaxation alone, once the defect has moved to a site nearby, which isn't counted here. With the passivant: In HSE06 these atoms have left their sites in the clean stack, by up to 2.1 Å: in charge +1 and 0, O233. The energies and levels of such a charge include that rearrangement.", "HSE06": -2.54, "HISS": -2.64, "r²SCAN": -2.79}, {"member": "OH", "note": "The stack was built round an H atom at this site, so a larger passivant may have less room than one that was there as the insulator grew.", "HSE06": -3.72, "HISS": -3.97, "r²SCAN": -3.77}, {"member": "P in place of the Si", "note": "With the passivant: In HSE06's charge +2 every held start rebonded, so that the defect left the site at which it was made, or spread into the glass. A level to a charge that stayed includes that rearrangement, which needn't be undone when the carrier returns.", "HSE06": -1.53, "HISS": -1.57, "r²SCAN": -1.47}, {"member": "S", "note": "At mid-gap HSE06 has the charge 0 when bare, and +1 with the passivant. The stack was built round an H atom at this site, so a larger passivant may have less room than one that was there as the insulator grew. In HSE06 the passivant isn't only a cap, as it also bonds to other atoms: in charge +1 and 0, Si10; in charge −1, Si4. Such a charge's energies aren't those of one bond.", "HSE06": 0.29, "r²SCAN": 0.19}, {"member": "SH", "note": "The stack was built round an H atom at this site, so a larger passivant may have less room than one that was there as the insulator grew. In HSE06 the passivant isn't only a cap, as it also bonds to other atoms: in charge +2, Si10. Such a charge's energies aren't those of one bond.", "HSE06": -0.08, "HISS": -0.21, "r²SCAN": -0.09}, {"member": "Sb in place of the Si", "note": "With the passivant: In HSE06's charge +2 every held start rebonded, so that the defect left the site at which it was made, or spread into the glass. A level to a charge that stayed includes that rearrangement, which needn't be undone when the carrier returns.", "HSE06": -0.69, "HISS": -0.76, "r²SCAN": -0.65}]}, {"quantity": "the level +2/+1 with the passivant, in eV over the valence edge of Si", "methods_and_checks": ["Plane-wave PAW DFT, with waves that fade out about a cutoff of 510 eV and end at 561, the one k-point (¼, ¼, ¼) and 0.01 eV of Gaussian smearing. The meta-GGA r²SCAN and the screened hybrid HSE06 each relaxed all the atoms, at a fixed lattice. The learned potential PET-MAD proposed the forms. Each defect is in its lowest held charge, and a group such as OH is whole unless a note says otherwise. A layer's band edges are calculated apart, in the same functional on a k-mesh, and lined up by the potential at its inner atoms. They are the bulk material's, and lack a thin layer's confinement, though a monolayer's are those of the lone sheet. A crystal's have r²SCAN's shift from spin–orbit coupling, which nothing else has, and a glass's lie in the tails of its bands. Against 10 measured activation energies of H₂'s reaction with dangling bonds and of the H's loss, with zero-point terms, HSE06 was 0.35 eV off on average (16% of their size). That missed our marks, but beat predicting no change between like cases. The others' mean misses were: HISS 0.36 eV (17%), r²SCAN 0.39 eV (18%). At the Si and Ge of a channel, its barriers counted from H₂ in the gas were on average 0.33 eV too low (21%), and its energies to free an H atom 0.48 eV too high (18%). Some of the measured barriers count from H₂ dissolved in the oxide, which could move that first error by 0.1 eV (6%) either way. Those are all in Si, SiGe, SiC or SiO₂, and no other material's, passivant's or step's energy was checked. r²SCAN's anharmonic X–H stretches were on average 2.6% from 12 measured ones, some of them on free surfaces. That failed our check, as it did no better between like cases than predicting no change. Against 10 measured levels of dangling bonds at Si and SiC under SiO₂, HSE06 was 0.58 eV off on average (28% of the gap). That failed our check, as it did no better between like cases than predicting no change. On Si its +1/0 levels were on average 0.31 eV too low (28%), and its 0/−1 levels 0.13 eV too high (12%). On SiC those of a C adatom over a second-layer C, which may not be the measured centre, were 2.01 eV too high (62%). Against 46 measured levels of main-group defects in bulk crystals, placed in the middle of such stacks' channels, HSE06 gave a value for 43, and was 0.13 eV off on average (7% of the gap). That missed our marks, but beat predicting no change between like cases. Against 24 measured levels of transition metals placed likewise, HSE06 was 0.18 eV off on average (13% of the gap). That passed our check. Against 9 measured levels in insulators, which are less surely assigned, HSE06 gave a value for 7, and was 0.54 eV off on average (8% of the insulator's calculated gap), mostly too low. That missed our marks, but beat predicting no change between like cases. Against 36 measured valence offsets at insulators, HSE06 was 0.73 eV off on average (36% of their size), mostly too low. That missed our marks, but beat predicting no change between like cases. HSE06's isotropic hyperfine couplings were a median of 22% from 9 measured ones. That missed our marks, but beat predicting no change between like cases."], "members": [{"member": "Al in place of the Si", "note": "In HSE06 these two charges are never the lowest together. With the passivant: In HSE06's charge +2 and +1 every held start rebonded, so that the defect left the site at which it was made, or spread into the glass. A level to a charge that stayed includes that rearrangement, which needn't be undone when the carrier returns.", "HSE06": 0.87, "HISS": 1.05, "TASK": 0.6, "r²SCAN": 0.55}, {"member": "As in place of the Si", "note": "In HSE06 these two charges are never the lowest together. With the passivant: In HSE06's charge +2 every held start rebonded, so that the defect left the site at which it was made, or spread into the glass. A level to a charge that stayed includes that rearrangement, which needn't be undone when the carrier returns."}, {"member": "P in place of the Si", "note": "In HSE06 these two charges are never the lowest together. With the passivant: In HSE06's charge +2 every held start rebonded, so that the defect left the site at which it was made, or spread into the glass. A level to a charge that stayed includes that rearrangement, which needn't be undone when the carrier returns.", "HSE06": -0.45, "HISS": -0.5, "TASK": -0.69}, {"member": "SH", "note": "The stack was built round an H atom at this site, so a larger passivant may have less room than one that was there as the insulator grew. In HSE06 the passivant isn't only a cap, as it also bonds to other atoms: in charge +2, Si10. Such a charge's energies aren't those of one bond.", "HISS": -0.23, "TASK": -0.59}, {"member": "Sb in place of the Si", "note": "In HSE06 these two charges are never the lowest together. With the passivant: In HSE06's charge +2 every held start rebonded, so that the defect left the site at which it was made, or spread into the glass. A level to a charge that stayed includes that rearrangement, which needn't be undone when the carrier returns.", "r²SCAN": -0.11}]}, {"quantity": "the level +2/0 with the passivant, in eV over the valence edge of Si", "methods_and_checks": ["Plane-wave PAW DFT, with waves that fade out about a cutoff of 510 eV and end at 561, the one k-point (¼, ¼, ¼) and 0.01 eV of Gaussian smearing. The meta-GGA r²SCAN and the screened hybrid HSE06 each relaxed all the atoms, at a fixed lattice. The learned potential PET-MAD proposed the forms. Each defect is in its lowest held charge, and a group such as OH is whole unless a note says otherwise. A layer's band edges are calculated apart, in the same functional on a k-mesh, and lined up by the potential at its inner atoms. They are the bulk material's, and lack a thin layer's confinement, though a monolayer's are those of the lone sheet. A crystal's have r²SCAN's shift from spin–orbit coupling, which nothing else has, and a glass's lie in the tails of its bands. Against 10 measured activation energies of H₂'s reaction with dangling bonds and of the H's loss, with zero-point terms, HSE06 was 0.35 eV off on average (16% of their size). That missed our marks, but beat predicting no change between like cases. The others' mean misses were: HISS 0.36 eV (17%), r²SCAN 0.39 eV (18%). At the Si and Ge of a channel, its barriers counted from H₂ in the gas were on average 0.33 eV too low (21%), and its energies to free an H atom 0.48 eV too high (18%). Some of the measured barriers count from H₂ dissolved in the oxide, which could move that first error by 0.1 eV (6%) either way. Those are all in Si, SiGe, SiC or SiO₂, and no other material's, passivant's or step's energy was checked. r²SCAN's anharmonic X–H stretches were on average 2.6% from 12 measured ones, some of them on free surfaces. That failed our check, as it did no better between like cases than predicting no change. Against 10 measured levels of dangling bonds at Si and SiC under SiO₂, HSE06 was 0.58 eV off on average (28% of the gap). That failed our check, as it did no better between like cases than predicting no change. On Si its +1/0 levels were on average 0.31 eV too low (28%), and its 0/−1 levels 0.13 eV too high (12%). On SiC those of a C adatom over a second-layer C, which may not be the measured centre, were 2.01 eV too high (62%). Against 46 measured levels of main-group defects in bulk crystals, placed in the middle of such stacks' channels, HSE06 gave a value for 43, and was 0.13 eV off on average (7% of the gap). That missed our marks, but beat predicting no change between like cases. Against 24 measured levels of transition metals placed likewise, HSE06 was 0.18 eV off on average (13% of the gap). That passed our check. Against 9 measured levels in insulators, which are less surely assigned, HSE06 gave a value for 7, and was 0.54 eV off on average (8% of the insulator's calculated gap), mostly too low. That missed our marks, but beat predicting no change between like cases. Against 36 measured valence offsets at insulators, HSE06 was 0.73 eV off on average (36% of their size), mostly too low. That missed our marks, but beat predicting no change between like cases. HSE06's isotropic hyperfine couplings were a median of 22% from 9 measured ones. That missed our marks, but beat predicting no change between like cases."], "members": [{"member": "Al in place of the Si", "note": "With the passivant: In HSE06's charge +2 and +1 every held start rebonded, so that the defect left the site at which it was made, or spread into the glass. A level to a charge that stayed includes that rearrangement, which needn't be undone when the carrier returns.", "HSE06": 0.37, "HISS": 0.57, "TASK": 0.06, "r²SCAN": 0.12}, {"member": "As in place of the Si", "note": "With the passivant: In HSE06's charge +2 every held start rebonded, so that the defect left the site at which it was made, or spread into the glass. A level to a charge that stayed includes that rearrangement, which needn't be undone when the carrier returns.", "HSE06": -0.6, "HISS": -0.46, "TASK": -1.06}, {"member": "P in place of the Si", "note": "With the passivant: In HSE06's charge +2 every held start rebonded, so that the defect left the site at which it was made, or spread into the glass. A level to a charge that stayed includes that rearrangement, which needn't be undone when the carrier returns.", "HSE06": -0.76, "HISS": -0.68, "TASK": -1.15}, {"member": "Sb in place of the Si", "note": "With the passivant: In HSE06's charge +2 every held start rebonded, so that the defect left the site at which it was made, or spread into the glass. A level to a charge that stayed includes that rearrangement, which needn't be undone when the carrier returns.", "HSE06": -0.24, "HISS": -0.08, "TASK": -0.61, "r²SCAN": -0.46}], "agreement": {"margin": 0.05, "HISS against HSE06": {"on_each_member's_sign": {"agree": 4, "disagree": 0}, "on_each_pair's_order": {"agree": 6, "disagree": 0}, "mean_difference": 0.145, "mean_absolute_difference_as_percent_of_the_mean_size": 29.4, "mean_absolute_difference_in_changes_between_members_as_percent_of_their_mean_size": 10.1}, "TASK against HSE06": {"on_each_member's_sign": {"agree": 4, "disagree": 0}, "on_each_pair's_order": {"agree": 6, "disagree": 0}, "mean_difference": -0.383, "mean_absolute_difference_as_percent_of_the_mean_size": 77.7, "mean_absolute_difference_in_changes_between_members_as_percent_of_their_mean_size": 12.5}, "r²SCAN against HSE06": {"on_each_member's_sign": {"agree": 2, "disagree": 0}, "on_each_pair's_order": {"agree": 1, "disagree": 0}, "mean_difference": -0.235, "mean_absolute_difference_as_percent_of_the_mean_size": 77.0, "mean_absolute_difference_in_changes_between_members_as_percent_of_their_mean_size": 4.9}}}, {"quantity": "the level +1/0 with the passivant, in eV over the valence edge of Si", "methods_and_checks": ["Plane-wave PAW DFT, with waves that fade out about a cutoff of 510 eV and end at 561, the one k-point (¼, ¼, ¼) and 0.01 eV of Gaussian smearing. The meta-GGA r²SCAN and the screened hybrid HSE06 each relaxed all the atoms, at a fixed lattice. The learned potential PET-MAD proposed the forms. Each defect is in its lowest held charge, and a group such as OH is whole unless a note says otherwise. A layer's band edges are calculated apart, in the same functional on a k-mesh, and lined up by the potential at its inner atoms. They are the bulk material's, and lack a thin layer's confinement, though a monolayer's are those of the lone sheet. A crystal's have r²SCAN's shift from spin–orbit coupling, which nothing else has, and a glass's lie in the tails of its bands. Against 10 measured activation energies of H₂'s reaction with dangling bonds and of the H's loss, with zero-point terms, HSE06 was 0.35 eV off on average (16% of their size). That missed our marks, but beat predicting no change between like cases. The others' mean misses were: HISS 0.36 eV (17%), r²SCAN 0.39 eV (18%). At the Si and Ge of a channel, its barriers counted from H₂ in the gas were on average 0.33 eV too low (21%), and its energies to free an H atom 0.48 eV too high (18%). Some of the measured barriers count from H₂ dissolved in the oxide, which could move that first error by 0.1 eV (6%) either way. Those are all in Si, SiGe, SiC or SiO₂, and no other material's, passivant's or step's energy was checked. r²SCAN's anharmonic X–H stretches were on average 2.6% from 12 measured ones, some of them on free surfaces. That failed our check, as it did no better between like cases than predicting no change. Against 10 measured levels of dangling bonds at Si and SiC under SiO₂, HSE06 was 0.58 eV off on average (28% of the gap). That failed our check, as it did no better between like cases than predicting no change. On Si its +1/0 levels were on average 0.31 eV too low (28%), and its 0/−1 levels 0.13 eV too high (12%). On SiC those of a C adatom over a second-layer C, which may not be the measured centre, were 2.01 eV too high (62%). Against 46 measured levels of main-group defects in bulk crystals, placed in the middle of such stacks' channels, HSE06 gave a value for 43, and was 0.13 eV off on average (7% of the gap). That missed our marks, but beat predicting no change between like cases. Against 24 measured levels of transition metals placed likewise, HSE06 was 0.18 eV off on average (13% of the gap). That passed our check. Against 9 measured levels in insulators, which are less surely assigned, HSE06 gave a value for 7, and was 0.54 eV off on average (8% of the insulator's calculated gap), mostly too low. That missed our marks, but beat predicting no change between like cases. Against 36 measured valence offsets at insulators, HSE06 was 0.73 eV off on average (36% of their size), mostly too low. That missed our marks, but beat predicting no change between like cases. HSE06's isotropic hyperfine couplings were a median of 22% from 9 measured ones. That missed our marks, but beat predicting no change between like cases."], "members": [{"member": "Al in place of the Si", "note": "In HSE06 these two charges are never the lowest together. With the passivant: In HSE06's charge +2 and +1 every held start rebonded, so that the defect left the site at which it was made, or spread into the glass. A level to a charge that stayed includes that rearrangement, which needn't be undone when the carrier returns.", "HSE06": -0.14, "HISS": 0.09, "TASK": -0.47, "r²SCAN": -0.3}, {"member": "As in place of the Si", "note": "In HSE06 these two charges are never the lowest together. With the passivant: In HSE06's charge +2 every held start rebonded, so that the defect left the site at which it was made, or spread into the glass. A level to a charge that stayed includes that rearrangement, which needn't be undone when the carrier returns.", "HSE06": -0.87, "HISS": -0.65, "TASK": -1.34, "r²SCAN": -1.06}, {"member": "N in place of the Si", "HSE06": -1.41, "HISS": -1.28, "TASK": -1.7, "r²SCAN": -1.47}, {"member": "O", "note": "In HSE06 these two charges are never the lowest together. The stack was built round an H atom at this site, so a larger passivant may have less room than one that was there as the insulator grew. In HSE06 the passivant isn't only a cap, as it also bonds to other atoms: in charge +1, 0 and −1, Si172. Such a charge's energies aren't those of one bond. With the passivant: In r²SCAN charge +1 lies 0.90 eV lower, by its relaxation alone, once the defect has moved to a site nearby, which isn't counted here. With the passivant: In r²SCAN charge 0 lies 0.73 eV lower, by its relaxation alone, once the defect has moved to a site nearby, which isn't counted here. With the passivant: In HSE06 these atoms have left their sites in the clean stack, by up to 2.1 Å: in charge +1 and 0, O233. The energies and levels of such a charge include that rearrangement.", "HSE06": 0.18, "HISS": 0.34, "TASK": -0.09, "r²SCAN": -0.09}, {"member": "P in place of the Si", "note": "In HSE06 these two charges are never the lowest together. With the passivant: In HSE06's charge +2 every held start rebonded, so that the defect left the site at which it was made, or spread into the glass. A level to a charge that stayed includes that rearrangement, which needn't be undone when the carrier returns.", "HSE06": -1.08, "HISS": -0.86, "TASK": -1.6, "r²SCAN": -1.25}, {"member": "S", "note": "The stack was built round an H atom at this site, so a larger passivant may have less room than one that was there as the insulator grew. In HSE06 the passivant isn't only a cap, as it also bonds to other atoms: in charge +1 and 0, Si10; in charge −1, Si4. Such a charge's energies aren't those of one bond.", "HSE06": 0.59, "HISS": 0.74, "r²SCAN": 0.32}, {"member": "SH", "note": "The stack was built round an H atom at this site, so a larger passivant may have less room than one that was there as the insulator grew. In HSE06 the passivant isn't only a cap, as it also bonds to other atoms: in charge +2, Si10. Such a charge's energies aren't those of one bond.", "HSE06": -0.23, "HISS": -0.18, "TASK": -0.53, "r²SCAN": -0.32}, {"member": "Sb in place of the Si", "note": "In HSE06 these two charges are never the lowest together. With the passivant: In HSE06's charge +2 every held start rebonded, so that the defect left the site at which it was made, or spread into the glass. A level to a charge that stayed includes that rearrangement, which needn't be undone when the carrier returns.", "HSE06": -0.63, "HISS": -0.42, "TASK": -1.05, "r²SCAN": -0.82}]}, {"quantity": "the level 0/−1 with the passivant, in eV over the valence edge of Si", "methods_and_checks": ["Plane-wave PAW DFT, with waves that fade out about a cutoff of 510 eV and end at 561, the one k-point (¼, ¼, ¼) and 0.01 eV of Gaussian smearing. The meta-GGA r²SCAN and the screened hybrid HSE06 each relaxed all the atoms, at a fixed lattice. The learned potential PET-MAD proposed the forms. Each defect is in its lowest held charge, and a group such as OH is whole unless a note says otherwise. A layer's band edges are calculated apart, in the same functional on a k-mesh, and lined up by the potential at its inner atoms. They are the bulk material's, and lack a thin layer's confinement, though a monolayer's are those of the lone sheet. A crystal's have r²SCAN's shift from spin–orbit coupling, which nothing else has, and a glass's lie in the tails of its bands. Against 10 measured activation energies of H₂'s reaction with dangling bonds and of the H's loss, with zero-point terms, HSE06 was 0.35 eV off on average (16% of their size). That missed our marks, but beat predicting no change between like cases. The others' mean misses were: HISS 0.36 eV (17%), r²SCAN 0.39 eV (18%). At the Si and Ge of a channel, its barriers counted from H₂ in the gas were on average 0.33 eV too low (21%), and its energies to free an H atom 0.48 eV too high (18%). Some of the measured barriers count from H₂ dissolved in the oxide, which could move that first error by 0.1 eV (6%) either way. Those are all in Si, SiGe, SiC or SiO₂, and no other material's, passivant's or step's energy was checked. r²SCAN's anharmonic X–H stretches were on average 2.6% from 12 measured ones, some of them on free surfaces. That failed our check, as it did no better between like cases than predicting no change. Against 10 measured levels of dangling bonds at Si and SiC under SiO₂, HSE06 was 0.58 eV off on average (28% of the gap). That failed our check, as it did no better between like cases than predicting no change. On Si its +1/0 levels were on average 0.31 eV too low (28%), and its 0/−1 levels 0.13 eV too high (12%). On SiC those of a C adatom over a second-layer C, which may not be the measured centre, were 2.01 eV too high (62%). Against 46 measured levels of main-group defects in bulk crystals, placed in the middle of such stacks' channels, HSE06 gave a value for 43, and was 0.13 eV off on average (7% of the gap). That missed our marks, but beat predicting no change between like cases. Against 24 measured levels of transition metals placed likewise, HSE06 was 0.18 eV off on average (13% of the gap). That passed our check. Against 9 measured levels in insulators, which are less surely assigned, HSE06 gave a value for 7, and was 0.54 eV off on average (8% of the insulator's calculated gap), mostly too low. That missed our marks, but beat predicting no change between like cases. Against 36 measured valence offsets at insulators, HSE06 was 0.73 eV off on average (36% of their size), mostly too low. That missed our marks, but beat predicting no change between like cases. HSE06's isotropic hyperfine couplings were a median of 22% from 9 measured ones. That missed our marks, but beat predicting no change between like cases."], "members": [{"member": "B in place of the Si", "HSE06": 1.17, "HISS": 1.42, "TASK": 0.94, "r²SCAN": 0.82}, {"member": "O", "note": "In HSE06 these two charges are never the lowest together. The stack was built round an H atom at this site, so a larger passivant may have less room than one that was there as the insulator grew. In HSE06 the passivant isn't only a cap, as it also bonds to other atoms: in charge +1, 0 and −1, Si172. Such a charge's energies aren't those of one bond. With the passivant: In r²SCAN charge +1 lies 0.90 eV lower, by its relaxation alone, once the defect has moved to a site nearby, which isn't counted here. With the passivant: In r²SCAN charge 0 lies 0.73 eV lower, by its relaxation alone, once the defect has moved to a site nearby, which isn't counted here. With the passivant: In HSE06 these atoms have left their sites in the clean stack, by up to 2.1 Å: in charge +1 and 0, O233. The energies and levels of such a charge include that rearrangement.", "HSE06": -0.06, "HISS": 0.11, "r²SCAN": -0.29}, {"member": "S", "note": "The stack was built round an H atom at this site, so a larger passivant may have less room than one that was there as the insulator grew. In HSE06 the passivant isn't only a cap, as it also bonds to other atoms: in charge +1 and 0, Si10; in charge −1, Si4. Such a charge's energies aren't those of one bond.", "HSE06": 0.83, "HISS": 1.05, "TASK": 0.71, "r²SCAN": 0.6}]}, {"quantity": "the binding energy against the free atoms or radicals, in eV, with the Fermi level at mid-gap in Si", "methods_and_checks": ["Plane-wave PAW DFT, with waves that fade out about a cutoff of 510 eV and end at 561, the one k-point (¼, ¼, ¼) and 0.01 eV of Gaussian smearing. The meta-GGA r²SCAN and the screened hybrid HSE06 each relaxed all the atoms, at a fixed lattice. The learned potential PET-MAD proposed the forms. Each defect is in its lowest held charge, and a group such as OH is whole unless a note says otherwise. A layer's band edges are calculated apart, in the same functional on a k-mesh, and lined up by the potential at its inner atoms. They are the bulk material's, and lack a thin layer's confinement, though a monolayer's are those of the lone sheet. A crystal's have r²SCAN's shift from spin–orbit coupling, which nothing else has, and a glass's lie in the tails of its bands. Against 10 measured activation energies of H₂'s reaction with dangling bonds and of the H's loss, with zero-point terms, HSE06 was 0.35 eV off on average (16% of their size). That missed our marks, but beat predicting no change between like cases. The others' mean misses were: HISS 0.36 eV (17%), r²SCAN 0.39 eV (18%). At the Si and Ge of a channel, its barriers counted from H₂ in the gas were on average 0.33 eV too low (21%), and its energies to free an H atom 0.48 eV too high (18%). Some of the measured barriers count from H₂ dissolved in the oxide, which could move that first error by 0.1 eV (6%) either way. Those are all in Si, SiGe, SiC or SiO₂, and no other material's, passivant's or step's energy was checked. r²SCAN's anharmonic X–H stretches were on average 2.6% from 12 measured ones, some of them on free surfaces. That failed our check, as it did no better between like cases than predicting no change. Against 10 measured levels of dangling bonds at Si and SiC under SiO₂, HSE06 was 0.58 eV off on average (28% of the gap). That failed our check, as it did no better between like cases than predicting no change. On Si its +1/0 levels were on average 0.31 eV too low (28%), and its 0/−1 levels 0.13 eV too high (12%). On SiC those of a C adatom over a second-layer C, which may not be the measured centre, were 2.01 eV too high (62%). Against 46 measured levels of main-group defects in bulk crystals, placed in the middle of such stacks' channels, HSE06 gave a value for 43, and was 0.13 eV off on average (7% of the gap). That missed our marks, but beat predicting no change between like cases. Against 24 measured levels of transition metals placed likewise, HSE06 was 0.18 eV off on average (13% of the gap). That passed our check. Against 9 measured levels in insulators, which are less surely assigned, HSE06 gave a value for 7, and was 0.54 eV off on average (8% of the insulator's calculated gap), mostly too low. That missed our marks, but beat predicting no change between like cases. Against 36 measured valence offsets at insulators, HSE06 was 0.73 eV off on average (36% of their size), mostly too low. That missed our marks, but beat predicting no change between like cases. HSE06's isotropic hyperfine couplings were a median of 22% from 9 measured ones. That missed our marks, but beat predicting no change between like cases."], "members": [{"member": "Br", "note": "The stack was built round an H atom at this site, so a larger passivant may have less room than one that was there as the insulator grew.", "HSE06": 1.46, "HISS": 1.49, "r²SCAN": 1.6}, {"member": "CH₃", "note": "The stack was built round an H atom at this site, so a larger passivant may have less room than one that was there as the insulator grew.", "HSE06": 1.64, "HISS": 1.7, "r²SCAN": 1.63}, {"member": "Cl", "note": "The stack was built round an H atom at this site, so a larger passivant may have less room than one that was there as the insulator grew.", "HSE06": 2.57, "HISS": 2.6, "r²SCAN": 2.7}, {"member": "F", "note": "The stack was built round an H atom at this site, so a larger passivant may have less room than one that was there as the insulator grew.", "HSE06": 5.31, "HISS": 5.43, "r²SCAN": 5.49}, {"member": "H", "HSE06": 3.33, "HISS": 3.4, "r²SCAN": 3.35}, {"member": "NH₂", "note": "The stack was built round an H atom at this site, so a larger passivant may have less room than one that was there as the insulator grew.", "HSE06": 2.9, "HISS": 2.99, "r²SCAN": 2.95}, {"member": "O", "note": "At mid-gap HSE06 has the charge 0 when bare, and −1 with the passivant. The stack was built round an H atom at this site, so a larger passivant may have less room than one that was there as the insulator grew. In HSE06 the passivant isn't only a cap, as it also bonds to other atoms: in charge +1, 0 and −1, Si172. Such a charge's energies aren't those of one bond. With the passivant: In r²SCAN charge +1 lies 0.90 eV lower, by its relaxation alone, once the defect has moved to a site nearby, which isn't counted here. With the passivant: In r²SCAN charge 0 lies 0.73 eV lower, by its relaxation alone, once the defect has moved to a site nearby, which isn't counted here. With the passivant: In HSE06 these atoms have left their sites in the clean stack, by up to 2.1 Å: in charge +1 and 0, O233. The energies and levels of such a charge include that rearrangement.", "HSE06": 5.26, "HISS": 5.17, "r²SCAN": 5.62}, {"member": "OH", "note": "The stack was built round an H atom at this site, so a larger passivant may have less room than one that was there as the insulator grew.", "HSE06": 4.11, "HISS": 4.2, "r²SCAN": 4.22}, {"member": "S", "note": "At mid-gap HSE06 has the charge 0 when bare, and +1 with the passivant. The stack was built round an H atom at this site, so a larger passivant may have less room than one that was there as the insulator grew. In HSE06 the passivant isn't only a cap, as it also bonds to other atoms: in charge +1 and 0, Si10; in charge −1, Si4. Such a charge's energies aren't those of one bond.", "HSE06": 2.56, "HISS": 2.42, "r²SCAN": 2.76}, {"member": "SH", "note": "The stack was built round an H atom at this site, so a larger passivant may have less room than one that was there as the insulator grew. In HSE06 the passivant isn't only a cap, as it also bonds to other atoms: in charge +2, Si10. Such a charge's energies aren't those of one bond.", "HSE06": 1.43, "HISS": 1.45, "r²SCAN": 1.53}], "agreement": {"margin": 0.05, "all methods": {"on_each_member's_sign": {"agree": 10, "disagree": 0}, "on_each_pair's_order": {"agree": 41, "disagree": 2, "too_close_to_tell": 2}}, "HISS against HSE06": {"on_each_member's_sign": {"agree": 10, "disagree": 0}, "on_each_pair's_order": {"agree": 42, "disagree": 0, "too_close_to_tell": 3}, "mean_difference": 0.028, "mean_absolute_difference_as_percent_of_the_mean_size": 2.4, "mean_absolute_difference_in_changes_between_members_as_percent_of_their_mean_size": 5.4}, "r²SCAN against HSE06": {"on_each_member's_sign": {"agree": 10, "disagree": 0}, "on_each_pair's_order": {"agree": 41, "disagree": 0, "too_close_to_tell": 4}, "mean_difference": 0.128, "mean_absolute_difference_as_percent_of_the_mean_size": 4.3, "mean_absolute_difference_in_changes_between_members_as_percent_of_their_mean_size": 7.0}}}]}